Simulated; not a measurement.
{"formula": "CePaS4", "space_group": "I4_1/amd", "property": "Bader charges", "method": {"name": "r²SCAN, with Bader's analysis of the density", "program": "our DFT code", "known_error": "In our tests on over 100 crystals, our DFT code's and VASP's mean charges of an element differed by 0.01 e in the median, and by about 0.3 e at most, in perchlorates, where our DFT code's match a calculation with all the electrons."}, "notes": ["A Bader charge is not an oxidation state: in a salt it's usually smaller, and in an alloy it also counts how the atoms share the space.", "Our own script averages the atoms' charges, and gives any maximum of the density on a bond between two like atoms of a non-metal or metalloid to those atoms.", "The values leave out spin–orbit coupling.", "The remaining notes are on the crystal's structure and ground state.", "Few compounds of Pa have been made, so a missing competing phase is likelier than usual.", "r²SCAN leaves the 4f electron of trivalent Ce at the Fermi level, which can make an insulator a metal. A partly filled 4f shell has several states in r²SCAN, and a calculation can end in one that is up to 0.1 eV per atom above the lowest.", "Spin–orbit coupling, which is left out, splits the 5f bands of protactinium, and may change the band gap markedly.", "Beside the open 4f shell of trivalent Ce, Eu or Yb, the gap in r²SCAN usually opens at the 4f levels, and was 4 to 8 times too narrow in our tests on five oxides.", "r²SCAN can choose the wrong magnetic order, or give one to a crystal that really has none."], "caution": "The crystal's structure or ground state is in some doubt; see the notes after the results.", "values": {"mean_charges_e": {"Ce": 1.93, "Pa": 2.38, "S": -1.08}, "mean_basin_volumes_Å3": {"Ce": 19.3, "Pa": 18.7, "S": 26.0}}, "structure": {"origin_choice": 2, "cell": {"a": 6.599, "c": 13.05}, "sites": [["Ce", "4a", 0, 0.75, 0.125], ["Pa", "4b", 0, 0.25, 0.375], ["S", "16f", 0.2651, 0, 0]], "relaxed_in": "r²SCAN", "starting_structure": "a guess, made by putting other elements into another crystal's structure, and relaxing or resizing it with learned potentials"}, "ground_state": {"method": "r²SCAN", "program": "our DFT code", "energy_above_hull_meV_per_atom": 0, "magnetic_order": "antiferromagnetic", "kind_of_order_is_decided_in_this_method": false}, "notes_on_the_results": {"notes": ["The remaining notes are on the crystal's structure and ground state.", "The magnetic order is undecided, since the states that were compared may fill their orbitals differently."]}, "run_times": {"this_property": ["Our DFT code, r²SCAN single point with Bader charges (24 atoms, 192 k-points, spin-polarised): 4.1 min on 16 vCPUs (AMD EPYC)."]}}